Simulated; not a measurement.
{"formula": "Ba2ThRuO6", "space_group": "C2/m", "property": "a calculation that gave no result", "of": {"calculation": "magnetocrystalline anisotropy", "settings": {"functional": "r2SCAN", "self-consistent": false}}, "method": {"name": "magnetocrystalline anisotropy, for the crystal as relaxed in r²SCAN", "program": "dft"}, "notes": ["The remaining notes are on the crystal's structure and ground state.", "The magnetic orders were compared without spin–orbit coupling, which is strong on Ru, and can change which is lowest.", "r²SCAN can choose the wrong magnetic order, or give one to a crystal that really has none."], "caution": "The crystal's structure or ground state is in some doubt; see the notes after the results.", "structure": {"cell": {"a": 10.369, "b": 6.053, "c": 6.078, "beta": 125.44}, "sites": [["Ba", "4i", 0.2486, 0, 0.745], ["Th", "2a", 0, 0, 0], ["Ru", "2d", 0, 0.5, 0.5], ["O", "4i", 0.2706, 0, 0.2312], ["O", "8j", 0.0201, 0.2625, 0.2843]], "relaxed_in": "r²SCAN", "starting_structure": "a calculated one from the Alexandria database"}, "ground_state": {"method": "r²SCAN", "program": "dft", "energy_above_hull_meV_per_atom": 46, "magnetic_order": "antiferromagnetic"}, "notes_on_the_results": {"notes": ["The anisotropy is not settled, since second variation couldn't be solved, and self-consistent runs alone aren't made for an order of so low a symmetry. The finest k-mesh has 75 points, with a smearing of 0.05 eV.", "The remaining notes are on the crystal's structure and ground state.", "The crystal's relaxation began in space group Fm-3m with 10 atoms in the primitive cell, and didn't keep that symmetry.", "Against the structure on which the magnetic orders were first compared, the lowest one's relaxation strains the crystal by up to 1.3% and shifts atoms by up to 0.23 Å.", "Without a U, the gap in r²SCAN of a compound with moments on an open d shell can be several times too narrow."]}, "run_times": {"this_calculation": ["r²SCAN single point with force-theorem magnetic anisotropy, stopped by an error (20 atoms, 75 k-points, spin-polarised): 76 s on 16 vCPUs (Intel Xeon).", "r²SCAN single point (20 atoms, 75 k-points, spin-polarised): 45 s on 16 vCPUs (Intel Xeon).", "pymatgen, Ewald sums of magnetic dipoles: 1 s on 4 vCPUs (AMD EPYC).", "Together these used 32 vCPU-minutes."]}}